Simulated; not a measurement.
{"formula": "Ba2ZnSb2", "space_group": "Ibam", "property": "point defect", "of": {"defect": "C on Sb's site"}, "method": {"name": "HSE06 supercell at one k-point, with the atoms held where r²SCAN+rVV10 left them after a search in PBEsol, and corrected for its size", "program": "VASP 6.6.1, with our DFT code for the band gap and the permittivities, and pydefect 0.10.1 for the correction", "known_error": "Only two deep acceptors' levels were checked, which were 0.06 and 0.13 eV deeper than measured."}, "notes": ["Charges from +3 to −1 were calculated, in a supercell of 50 atoms whose images lie 13.1 Å apart. There, at one mean-value k-point, away from Γ, VASP relaxed 16 defect structures with PBEsol, and then, with r²SCAN+rVV10, the best at each charge that the defect held. A relaxation stops, often at its first step in the second functional, once it is predicted to gain under 4 meV more in the first or 8 meV in the second, and that gain is counted. One that runs out of steps may have up to 50 meV left. The size correction (after Kumagai and Oba) uses a static permittivity of 16 to 23 by axis.", "The remaining notes are on the crystal's structure and ground state.", "Without spin–orbit coupling, a narrow gap in r²SCAN+rVV10 of a compound of Sb, Te, Hg or Tl can be too wide as well as too narrow.", "With spin–orbit coupling a gap in r²SCAN+rVV10 is usually too narrow, so it needn't be nearer the real one than the gap without."], "caution": "Some of these results are doubtful; see the notes after them.", "values": {"host_band_gap_eV": 0.8, "stable_charges": [2, 1, -1], "further_charges_may_be_stable": true, "transition_levels": [{"charges": "+2/+1", "above_valence_band_eV": 0.05, "below_conduction_band_eV": 0.75}, {"charges": "+1/-1", "above_valence_band_eV": 0.52, "below_conduction_band_eV": 0.28}]}, "structure": {"cell": {"a": 7.197, "b": 14.161, "c": 6.966}, "sites": [["Ba", "8j", 0.2038, 0.3632, 0], ["Zn", "4a", 0, 0, 0.25], ["Sb", "8j", 0.2054, 0.1104, 0]], "relaxed_in": "r²SCAN+rVV10", "starting_structure": "a measured one from the Crystallography Open Database"}, "ground_state": {"method": "r²SCAN+rVV10", "program": "our DFT code", "energy_above_hull_meV_per_atom": 0, "magnetic_order": "none"}, "notes_on_the_results": {"notes": ["VASP then ran HSE06 on five of the defect's structures and on the perfect cell, with the atoms held. Those are the states that were stable in r²SCAN or might become so, and the hybrid hasn't tested any other charge. The valence-band top is the perfect cell's highest level, moved by r²SCAN's step from its k-point to the true top, and the gap of 0.8 eV is HSE06's by our DFT code. These values leave out spin–orbit coupling, which narrows the ground state's gap by 0.20 eV.", "As the Fermi level rises through the gap, the defect's charge goes from +2 to +1, then −1. (+2/+1) lies 0.05 eV above the valence-band top and 0.75 eV below the conduction-band bottom. (+1/−1) lies 0.52 eV above the valence-band top and 0.28 eV below the conduction-band bottom. It takes more than one electron at once, but there the charge 0 lies 0.09 eV higher, so near that a negative U isn't shown.", "Counting from the valence-band top, the study from r²SCAN+rVV10's energies, in the same gap, has (+2/+1) at 0.03 eV; (+1/−1) at 0.34 eV. Not all of that study's levels are settled.", "At a charge of −1, it has 2 Zn at 1.99 to 2.08 Å and 3 Ba at 2.98 to 3.09 Å, where Sb had 2 Zn at 2.77 Å and 6 Ba at 3.56 to 3.63 Å (of which 3 Ba are now 3.80 to 4.19 Å away), and lies 0.6 Å off the site, and one Zn atom has moved 1.0 Å towards the defect's site. At a charge of +1, it has 2 Zn at 1.91 Å, 1 Sb at 2.26 Å and 2 Ba at 2.76 to 2.83 Å, where Sb had 2 Zn at 2.77 Å and 6 Ba at 3.56 to 3.63 Å (of which 4 Ba are now 4.73 to 5.56 Å away), and lies 2.1 Å off the site. At a charge of +2, with one unpaired electron and 61% of the atoms' spin on one C, it has 2 Zn at 1.95 Å, 1 Sb at 2.16 Å and 2 Ba at 2.83 to 2.86 Å, where Sb had 2 Zn at 2.77 Å and 6 Ba at 3.56 to 3.63 Å (of which 4 Ba are now 4.92 to 5.78 Å away), and lies 2.4 Å off the site.", "That near the valence-band top, and at so high a charge, (+2/+1) may not lie in the gap at all, given the error of the correction for the cell's size.", "At a charge of +1 and +2 it has moved so far that it is really an interstitial beside a vacancy. Only the nearest neighbours are listed, so longer bonds may be left out."]}, "run_times": {"this_property": ["Our DFT code, r²SCAN single point, 2 runs (10 atoms): 12 s (32 k-points) and 15 s (128 k-points) on 4 vCPUs (AMD EPYC).", "Our DFT code, r²SCAN single point with band energies (10 atoms, 72 k-points, bands at 80 k-points): 10 s on 16 vCPUs (AMD EPYC).", "Our DFT code, r²SCAN single point with band energies, 2 runs (10 atoms): 9 s (48 k-points, bands at 4 k-points) and 18 s (72 k-points, bands at 22 k-points) on 4 vCPUs.", "Our DFT code, HSE06 single point with band energies (10 atoms, 48 k-points, bands at 2 k-points): 3.6 min on 16 vCPUs (AMD EPYC).", "Our DFT code, r²SCAN DFPT Γ-point phonons, permittivity and Born charges with their ground state (10 atoms, 128 k-points, further k-points of its own for the field's response): 8.3 min on 4 vCPUs (Intel Xeon 6975P-C).", "pydefect, finite-size charge corrections, 28 runs: 2 to 4 s each on 4 vCPUs, summing to 81 s.", "Its runs, timed or not, include those on the perfect crystal, and the semilocal search for the defect's structures."]}}